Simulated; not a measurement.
{"formula": "Y3SbTe2", "space_group": "P-3m1", "property": "band gap", "method": {"name": "HSE06, without phonons or spin–orbit coupling, but for the values that name the coupling", "program": "dft", "known_error": "In our tests HSE06 closed several narrow gaps, of up to 0.3 eV, and an optical one of 0.75 eV. A zero can also be false where the real crystal has a lower symmetry."}, "notes": ["The calculation keeps the crystal's symmetry, so it could miss a gap that needs orbitals or charges to order, or atoms to pair."], "structure": {"cell": {"a": 4.354, "c": 10.658}, "sites": [["Y", "1a", 0, 0, 0], ["Y", "2d", "1/3", "2/3", 0.34], ["Sb", "1b", 0, 0, 0.5], ["Te", "2d", "1/3", "2/3", 0.833]], "relaxed_in": "r²SCAN+rVV10", "starting_structure": "a calculated one from the Open Quantum Materials Database"}, "values": {"band_gap_eV": 0.0, "band_gap_with_spin_orbit_eV": 0.0}, "ground_state": {"method": "r²SCAN+rVV10", "program": "dft", "energy_above_hull_meV_per_atom": 14, "band_gap_eV": 0.0, "band_gap_with_spin_orbit_eV": 0.0, "magnetic_order": "none"}, "notes_on_the_results": {"notes": ["When HSE06 is made self-consistent with spin–orbit coupling, there is still no gap.", "The remaining notes are on the crystal's structure and ground state.", "Another structure of this formula, one from Alexandria in space group Immm, lies 9 meV per atom below the crystal."]}, "run_times": {"this_property": ["HSE06 single point with band energies (6 atoms, 72 k-points, bands at 3 k-points): 13 s on 16 vCPUs (AMD EPYC).", "r²SCAN+SOC single point with band energies (6 atoms, 243 k-points, with a search for the band edges over many further k-points): 12 s on 16 vCPUs (Intel Xeon).", "HSE06+SOC single point (6 atoms, 72 k-points): 1.8 min on 16 vCPUs (Intel Xeon).", "r²SCAN single point, 2 runs (6 atoms): 7 s (81 k-points) and 13 s (576 k-points) on 4 vCPUs (Intel Xeon).", "r²SCAN single point with band energies (6 atoms, 243 k-points, bands at 139 k-points): 9 s on 4 vCPUs (Intel Xeon).", "Together these used 37 vCPU-minutes."]}}